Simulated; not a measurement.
{"formula": "MnRh2IrS8", "space_group": "P2/m", "property": "band gap", "method": {"name": "HSE06, without phonons or spin–orbit coupling", "program": "dft", "known_error": "In our tests HSE06 left no gap in two magnets that are measured to have one of about 1 eV or more."}, "notes": ["The calculation keeps the crystal's symmetry, so it could miss a gap that needs orbitals or charges to order, or atoms to pair.", "An atomic sphere holds only a third to three quarters of a 4d or 5d ion's spin.", "The remaining notes are on the crystal's structure and ground state.", "Without a U, r²SCAN can turn an insulating sulfide or selenide with moments into a metal, as r²SCAN did GaV₄S₈ in our tests, though most such metals had no gap in HSE06 either."], "caution": "The crystal's structure or ground state is in some doubt; see the notes after the results.", "structure": {"cell": {"a": 4.701, "b": 7.126, "c": 5.615, "beta": 90.5}, "sites": [["Mn", "1a", 0, 0, 0], ["Rh", "2l", 0.5, 0.2456, 0.5], ["Ir", "1b", 0, 0.5, 0], ["S", "2m", 0.1979, 0, 0.635], ["S", "2n", 0.2073, 0.5, 0.6219], ["S", "4o", 0.2748, 0.2404, 0.1241]], "relaxed_in": "r²SCAN", "starting_structure": "a calculated one from the Alexandria database"}, "values": {"band_gap_eV": 0.0, "sizes_of_the_largest_moments_within_atomic_spheres_μB": {"Mn": 1.45, "Rh": 0.16, "S": 0.15}}, "ground_state": {"method": "r²SCAN", "program": "dft", "energy_above_hull_meV_per_atom": 128, "band_gap_eV": 0.0, "band_gap_with_spin_orbit_eV": 0.0, "magnetic_order": "antiferromagnetic", "kind_of_order_is_decided_in_this_method": false}, "notes_on_the_results": {"notes": ["The remaining notes are on the crystal's structure and ground state.", "The magnetic order is undecided, since the lowest states are too close to rank with confidence. Only some starts reach its moments, and DFT often gives such a metal moments that the real one lacks, so this one's may not be real."]}, "run_times": {"this_property": ["HSE06 single point with band energies (24 atoms, 40 k-points, bands at 12 k-points, spin-polarised): 6.4 min on 16 vCPUs (AMD EPYC).", "PBEsol+U single point, 6 runs (24 atoms, 8 k-points, spin-polarised): 8 to 12 s each on 4 vCPUs (AMD EPYC), summing to 60 s.", "PBEsol+U search for the lowest filling of the orbitals (24 atoms, 8 k-points, spin-polarised, light settings): 25 s on 4 vCPUs (AMD EPYC).", "HSE06 single point with band energies (24 atoms, 40 k-points, bands at 12 k-points, spin-polarised): 37 min on 32 vCPUs (AMD EPYC).", "Together these used 21 vCPU-hours."]}}